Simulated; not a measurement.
{"formula": "GdYAg2O4", "space_group": "P-3m1", "property": "relaxed structure and formation energy", "method": {"name": "r²SCAN", "program": "dft", "known_error": "On oxides and halides in our tests, it missed measured formation enthalpies by 0.07 eV per atom and volumes by 1% on average. Its competing phases and elements may have used any of our builds. Put on one zero, their energies agreed within 0.13 meV per atom in nine of ten, but about one magnetic run in fifty ended in another state."}, "notes": ["A learned potential took the relaxation's first steps, and DFT finished it. No distortion of lower symmetry was looked for, except any that an order of spins or orbitals brings, so the crystal may be unstable against one.", "The hull is built from a list of measured and predicted phases of these elements, in the same method. Most of those were relaxed by a learned potential and then loosely by DFT, which in a few left the potential's cell as it was.", "In our tests the cohesive energies of 22 transition metals missed by 0.4 eV per atom on average, and a compound carries its elements' errors in proportion.", "A label such as O1 counts that element's sites, in the structure's order.", "Our list of phases has no other structure of this formula, so none was compared.", "Its gap is called direct or indirect in the zone of the magnetic cell, which is twice as large as the crystal's primitive cell and folds its bands.", "The gap in r²SCAN is typically 20 to 30% too narrow, by our tests.", "r²SCAN can choose the wrong magnetic order, or give one to a crystal that really has none."], "structure": {"cell": {"a": 3.542, "c": 12.411}, "sites": [["Ag", "2d", "1/3", "2/3", 0.2517], ["Gd", "1a", 0, 0, 0], ["Y", "1b", 0, 0, 0.5], ["O", "2d", "1/3", "2/3", 0.0861], ["O", "2d", "1/3", "2/3", 0.4174]], "relaxed_in": "r²SCAN", "before_relaxation": {"source": "a calculated one from the Open Quantum Materials Database", "space_group": "P-3m1", "cell": {"a": 3.519, "c": 12.493}, "sites": [["Ag", "2d", "1/3", "2/3", 0.2509], ["Gd", "1a", 0, 0, 0], ["Y", "1b", 0, 0, 0.5], ["O", "2d", "1/3", "2/3", 0.0855], ["O", "2d", "1/3", "2/3", 0.4165]]}}, "values": {"formation_energy_eV_per_atom": -2.429, "energy_above_hull_meV_per_atom": 4, "cohesive_energy_eV_per_atom": 5.58, "band_gap_eV": 2.89, "gap_is_direct": true, "least_direct_gap_eV": 2.89, "density_g_per_cm3": 6.48, "volume_Å3_per_atom": 16.85, "magnetic_order": "antiferromagnetic", "kind_of_order_is_decided_in_this_method": true, "net_moment_μB_per_formula_unit": 0.0, "dimensions_of_bonding": 3, "is_polar": false, "nearest_neighbours_Å": {"Ag–O": 2.05, "Y–O": 2.29, "Gd–O": 2.31}, "neighbours": {"Ag": "2 O at 2.05 and 2.06 Å (180° apart)", "Gd": "6 O at 2.31 Å [GdO₆ octahedron, angles 80 to 100°]", "Y": "6 O at 2.29 Å [YO₆ octahedron, angles 79 to 101°]", "O1": "1 Ag at 2.05 Å and 3 Gd at 2.31 Å", "O2": "1 Ag at 2.06 Å and 3 Y at 2.29 Å"}, "shortest_distances_of_other_pairs_Å": {"Ag–Ag": 3.54, "Gd–Gd": 3.54, "Y–Y": 3.54, "Ag–Y": 3.7, "Ag–Gd": 3.73}, "lowest_mixture_of_other_formulas": [{"formula": "YAgO2", "space_group": "P6_3/mmc", "share_of_atoms": 0.5, "formation_energy_eV_per_atom": -2.481, "structure_is_from": "the Materials Project"}, {"formula": "Gd2O3", "space_group": "Ia-3", "share_of_atoms": 0.179, "formation_energy_eV_per_atom": -3.722, "structure_is_from": "the Materials Project"}, {"formula": "Gd3AgO6", "space_group": "P-1", "share_of_atoms": 0.179, "formation_energy_eV_per_atom": -2.856, "structure_is_by_analogy": true}, {"formula": "Ag3O", "space_group": "P-31m", "share_of_atoms": 0.143, "formation_energy_eV_per_atom": -0.128, "structure_is_from": "the Materials Project"}], "energy_above_that_mixture_meV_per_atom": 4}, "notes_on_the_results": {"notes": ["Through its 6 O, Gd shares edges with 6 Gd. Through its 6 O, Y shares edges with 6 Y. That count leaves out Ag.", "The formation energy is relative to fcc Ag, ferromagnetic hcp Gd, hcp Y (ferromagnetic in r²SCAN, unlike the real metal; the moments lower that metal by about 40 meV per Y atom) and O₂ molecules."]}, "run_times": {"relaxation_and_ground_state": ["The learned potential PET-OMat, first guess at the structure, which DFT may not use (8 atoms): 9 s on 4 vCPUs (AMD EPYC).", "r²SCAN single point, 7 runs (spin-polarised): from 5 s (8 atoms, 98 k-points, light settings) to 19 s (16 atoms, 48 k-points, light settings) on 4 vCPUs (AMD EPYC), summing to 71 s.", "r²SCAN single point, 3 runs (spin-polarised): from 11 s (32 atoms, 24 k-points, light settings) to 18 s (16 atoms, 162 k-points) on 16 vCPUs (AMD EPYC), summing to 44 s.", "r²SCAN relaxation (8 atoms, 98 k-points, spin-polarised, 5 steps): 12 s on 4 vCPUs (AMD EPYC).", "r²SCAN single point with band energies, 4 runs (16 atoms, 162 k-points, spin-polarised): from 12 s (bands at 11 k-points) to 26 s (bands at 64 k-points) on 16 vCPUs (AMD EPYC), summing to 76 s.", "Together these used 38 vCPU-minutes."]}}